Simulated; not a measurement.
{"formula": "Co4Al", "space_group": "I4/m", "property": "orbital make-up of the electronic states", "method": {"name": "r²SCAN, with Löwdin's projections of the states", "program": "our DFT code", "known_error": "In our tests on 61 crystals, our DFT code and VASP agreed within 0.05 eV on a centre and 1 point on a share nine times in ten, but another choice of orbitals often changes a share by 10 to 60% of itself, and typically moves a centre by 0.1 eV, or by 0.3 for an early metal's d and 0.7 for a metal's p."}, "notes": ["Our DFT code projects the states on free atoms' orbitals, made orthogonal by Löwdin's method, and our own script averages over energy, so counts and shares are approximate.", "A shell's centre is the mean energy of the middle 80% of its filled states, over all its element's atoms, and its marks are the means around their 10% and 90% points. Its count includes its share of the bonds, so a formally empty shell has one too.", "Energies are from the Fermi level, and states are counted down to −12 eV, or −17 for Al 3p. A shell may have gaps between its marks, so its centre is a mean and needn't be a level. Weight in a distant band can pull a mark far out, and the centre too.", "Densities of states are of both spins, and are converged to about 5%, except beside narrow peaks and in dips. Those at the Fermi level are averaged over about 0.1 eV, so beside a steep edge they take in its tail.", "The rest of the states lies in shells that aren't named, such as most elements' outer s, or in no orbital, as between the atoms. Most metals' empty p shells aren't projected on, so their neighbours' counts and shares take in part of that weight.", "The remaining notes are on the crystal's structure and ground state.", "r²SCAN puts the magnetic metals Cr, Fe and Co too low in energy beside many of their compounds, so one that has been made can seem unstable, most of all where that element is among its competing phases.", "r²SCAN can give a metal moments that are too large, or that the real one lacks, and can choose the wrong order."], "values": {"filled_shells": {"Co 3d": {"electrons_per_atom": 7.8, "centre_eV": -2.7, "lower_mark_eV": -4.7, "upper_mark_eV": -0.9}, "Al 3p": {"electrons_per_atom": 2.7, "centre_eV": -4.23, "lower_mark_eV": -7.1, "upper_mark_eV": -1.4}}, "states_at_the_fermi_level_per_eV_per_atom": 0.63, "mean_states_per_eV_per_atom_in_ranges_from_the_fermi_level": {"−1.5 to 0 eV": 1.05, "−0.3 to 0 eV": 0.71, "0 to 0.3 eV": 0.55, "0 to 1.5 eV": 0.89}, "shares_at_the_fermi_level_percent": {"Co 3d": 83, "Al 3p": 7, "the rest": 10}, "states_at_the_fermi_level_per_eV_per_atom_of_its_element": {"Co 3d": 0.65, "Al 3p": 0.21}}, "structure": {"cell": {"a": 5.594, "c": 3.628}, "sites": [["Co", "8h", 0.196, 0.4036, 0], ["Al", "2a", 0, 0, 0]], "relaxed_in": "r²SCAN", "starting_structure": "a calculated one from the Alexandria database"}, "ground_state": {"method": "r²SCAN", "program": "our DFT code", "energy_above_hull_meV_per_atom": 91, "magnetic_order": "ferromagnetic"}, "notes_on_the_results": {"notes": ["Within 1.5 eV of the Fermi level the density of states, per eV and atom and averaged over about 0.1 eV, is highest (1.73) at −1.35 eV. Within 1.5 eV of the Fermi level it is lowest (0.54) at +0.15 eV."]}, "run_times": {"this_property": ["Our DFT code, r²SCAN single point with density of states (5 atoms, 12×12×12 k-mesh, 22×22×22 k-mesh for the density of states, spin-polarised): 53 s on 16 vCPUs (AMD EPYC)."]}}